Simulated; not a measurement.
{"material": "PdGe on AlGaAs₂(001)", "family": "semiconductors under one contact", "design": {"semiconductor": "AlGaAs2", "face": "(001)", "contact": "PdGe"}, "name": "PdGe on AlGaAs₂(001)", "semiconductor": "AlGaAs2", "semiconductor_face": "(001)", "contact": "PdGe", "contact_structure": "MnP type", "contact_space_group": "Pnma", "spin": "none, so any magnetic order is left out", "terminating_element": null, "segregated_element": null, "method": "Periodic cells of alternating semiconductor and contact, each with two interfaces and its own orientation of the contact, which takes the strain. The learned potential PET-MAD chose each cell's endings and arrangement. Our DFT code then relaxed all but the semiconductor's middle in r²SCAN (PAW, 480 eV). A barrier joins r²SCAN's Fermi level to the bulk's HSE06 band edges through the electrostatic potential in that middle, with spin–orbit coupling in the valence edge. It and the interface energy are means of the cell's two interfaces. The interface energy is against the bulk semiconductor and the strained contact, whose strain energy is the learned potential's, at the chemical potentials given, which are in the middle of any range that is left free, and against the pure element for any added atoms. That with no reservoir has each cell at the potentials that favour it least, of those that the two crystals allow with the difference between the two mixed elements held as given. A relaxation has settled once its forces are under 0.12 eV/Å and the next step promises under 0.03 eV, or once they are under 0.35 eV/Å and two steps have gained under 0.03 eV.", "check_against_measurements": {"summary": "The calculated electron barriers were compared with 84 published values, for cleanly laid metals and a few silicides on 16 semiconductors, and their difference between two semiconductors under one contact was 0.42 eV off (root mean square), or 0.38 eV without two partly finished cases. Diamond, SiC, GaN and ZnO were then set aside, as their barriers had been 0.6 to 1.2 eV off in separate checks of changing the contact, and on the other eleven it was 0.30 eV off, against 0.58 eV for predicting none, with barriers that were 0.16 eV too low on average, and nearly 0.4 eV on ZnS, ZnTe and CdTe. The difference between two contacts on one III–V crystal was worse than predicting none, and so was that between two nitrides or other such compounds on Si or Ge. On Ge, counting a later comparison, six of the seven contacts that were calculated under 0.35 eV measure 0.49 to 0.60. The ordered alloys, InAs, GaSb, AlSb, AlP, BP, BAs, BeTe, CdSe, the polar faces of CdS, compound contacts on any of these but Si and Ge, hole barriers, interface energies and the effect of changing the face are unchecked.", "properties": {"electron barrier": {"bar": "missed, with an error in a change of 0.42 eV, against a bar of 0.40 and 1.50 for predicting no change, once two partly finished cases are counted", "least_change_taken_as_resolved": "0.45 eV"}}, "failed": {"a barrier's change between two contacts on one III–V crystal": "an error in a change of 0.22 eV, against a bar of 0.40 and 0.17 for predicting no change", "a barrier's change between two nitrides or other such compounds on Si or Ge": "an error in a change of 0.36 eV, against a bar of 0.40 and 0.26 for predicting no change"}}, "notes": ["arsenic's chemical potential is against its layers as r²SCAN relaxed them, which lie much further apart than in grey arsenic", "every interface is clean and at 0 K; the search lets the outer 3 to 4 Å of each crystal mix, which for a reactive metal can take up most or all of the contact, as that may be only 11 Å thick", "the search is short and can miss the lowest arrangement, and the barriers have no image lowering or band bending", "the k-mesh is shifted to leave out the zone's centre, so states at a band's very edge aren't sampled; a negative barrier means that the Fermi level lies in the band, and its size is rough", "VASP supplied the band edges' small steps from the k-mesh to the true extrema, and the spin–orbit shift", "the two mixed elements' chemical potentials differ as the energies of formation of AlAs and GaAs do, or as nearly as the contact allows", "AlGaAs₂ is an ordered crystal, which stands for the alloy with equal parts", "a parent compound's calculated gap is 0.2 to 0.4 eV too narrow, so this crystal's is probably narrower than the real alloy's"], "caution": "Some of these results are doubtful; see the notes after them.", "electron_barrier_eV": 0.95, "hole_barrier_eV": 0.79, "hse06_band_gap_eV": 1.74, "interface_energy_J_per_m2": 0.9, "interface_energy_with_no_reservoir_J_per_m2": 1.49, "values_are": "means over the cells", "cells_without_a_result": 0, "barrier_standard_error_eV": 0.07, "barrier_standard_error_is": "from the 0.14 eV by which such a contact's cells usually scatter", "chemical_potentials_against_the_elements_eV": {"Al": -0.79, "Ga": -0.45, "As": -0.45, "Pd": -0.42, "Ge": -0.42}, "cells": [{"contact_face": "(001)", "contact_strains_percent": [6.4, -1.7], "area_angstrom2": 64.5, "formula": "Al20As32Ga17Ge30Pd38", "electron_barrier_eV": 0.79, "hole_barrier_eV": 0.95, "interface_energy_J_per_m2": 0.89, "rough_electron_barriers_at_the_semiconductors_upper_and_lower_faces_from_the_field_in_its_middle_eV": [0.89, 0.69], "depth_of_the_deepest_atom_whose_bonding_differs_from_the_bulks_angstrom": 4.3, "k_mesh": [6, 2, 1], "largest_force_eV_per_angstrom": 0.076, "relaxation_settled": true, "thickest_mixed_layer_angstrom": 1.6, "contact_atoms": 68, "contact_atoms_over_3.6_angstrom_from_the_semiconductors": 43, "structure_from_the_learned_potential": {"lattice_angstrom": [[4.015, 4.015, 0.0], [-8.029, 8.029, 0.0], [-1.002, 1.744, 41.342]], "species": ["Pd", "Pd", "Pd", "Ge", "Ge", "Ge", "Ge", "Ge", "Ge", "Pd", "Pd", "Pd", "Pd", "Pd", "Pd", "Ga", "Al", "Al", "Al", "Al", "Pd", "As", "As", "As", "As", "Ga", "Ga", "Ga", "Ga", "As", "As", "As", "As", "Al", "Al", "Al", "Al", "As", "As", "As", "As", "Ga", "Ga", "Ga", "Ga", "As", "As", "As", "As", "Al", "Al", "Al", "Al", "As", "As", "As", "As", "Ga", "Ga", "Ga", "Ga", "As", "As", "As", "As", "Al", "Al", "Al", "Al", "As", "As", "As", "As", "Ga", "Ga", "Ga", "Ga", "As", "As", "As", "As", "Al", "Pd", "Al", "Al", "Al", "Pd", "Pd", "Pd", "Pd", "Pd", "Pd", "Ge", "Ge", "Ge", "Ge", "Ge", "Ge", "Pd", "Pd", "Pd", "Pd", "Pd", "Pd", "Ge", "Ge", "Ge", "Ge", "Ge", "Ge", "Pd", "Pd", "Pd", "Pd", "Pd", "Pd", "Ge", "Ge", "Ge", "Ge", "Ge", "Ge", "Pd", "Pd", "Pd", "Pd", "Pd", "Pd", "Ge", "Ge", "Ge", "Ge", "Ge", "Ge", "Pd", "Pd", "Pd"], "cartesian_positions_angstrom": [[-2.741, 4.205, -14.385], [-0.074, 1.593, -14.37], [-5.403, 6.914, -14.38], [-0.154, 4.166, -13.709], [-2.853, 6.774, -13.715], [-5.516, 9.55, -13.684], [-2.707, 9.686, -12.652], [-0.051, 6.937, -12.603], [2.735, 4.392, -12.554], [-6.804, 8.183, -12.1], [-4.113, 5.428, -12.08], [-1.534, 2.947, -12.027], [0.634, 4.748, -11.298], [-2.174, 7.536, -11.295], [-4.873, 10.315, -11.262], [-4.65, 7.828, -10.998], [0.69, 2.24, -10.802], [-1.938, 5.071, -10.618], [-1.998, 9.719, -9.925], [-2.079, 2.315, -9.708], [-4.015, 4.109, -9.43], [-3.719, 6.552, -9.024], [-0.228, 5.646, -8.827], [-4.091, 10.149, -8.727], [-0.036, 1.977, -8.456], [-4.036, 8.219, -7.174], [-3.994, 11.996, -7.139], [0.038, 3.949, -7.042], [-0.012, 7.986, -7.049], [-2.043, 8.038, -5.702], [-6.006, 8.02, -5.706], [2.047, 4.016, -5.67], [-2.005, 4.012, -5.672], [-2.007, 6.022, -4.256], [-2.007, 10.037, -4.256], [2.007, 2.007, -4.256], [2.007, 6.022, -4.256], [0.0, 6.022, -2.844], [-4.015, 6.022, -2.844], [-4.015, 10.037, -2.844], [0.0, 2.007, -2.844], [0.0, 8.029, -1.422], [-4.015, 8.029, -1.422], [0.0, 0.0, -1.422], [0.0, 4.015, -1.422], [-2.007, 8.029, 0.0], [-6.022, 8.029, 0.0], [2.007, 4.015, 0.0], [-2.007, 4.015, 0.0], [-2.007, 6.022, 1.411], [-2.007, 10.037, 1.411], [2.007, 2.007, 1.411], [2.007, 6.022, 1.411], [0.0, 6.022, 2.822], [-4.015, 6.022, 2.822], [-4.015, 10.037, 2.822], [0.0, 2.007, 2.822], [0.0, 8.029, 4.245], [-4.015, 8.029, 4.245], [0.0, 0.0, 4.245], [0.0, 4.015, 4.245], [-2.014, 8.021, 5.67], [-6.038, 8.052, 5.676], [2.018, 3.996, 5.7], [-1.992, 4.008, 5.662], [-2.061, 10.048, 7.04], [-1.991, 6.006, 7.07], [-1.951, 2.014, 7.072], [1.99, 1.994, 7.141], [-4.059, 5.978, 8.395], [0.06, 6.042, 8.462], [-4.012, 9.982, 8.548], [-0.015, 2.053, 8.615], [-4.011, 4.03, 9.881], [-3.942, 7.901, 9.898], [3.894, 3.987, 9.938], [0.003, 4.145, 10.0], [-6.01, 7.737, 11.208], [-2.061, 4.736, 11.272], [-1.942, 7.305, 11.398], [1.98, 4.078, 11.555], [-5.954, 9.847, 12.527], [-3.951, 8.325, 12.811], [-5.992, 6.361, 13.321], [-2.919, 3.987, 13.49], [-0.707, 0.996, 13.652], [-1.414, 7.846, 13.854], [0.874, 5.508, 14.1], [-4.308, 10.644, 14.335], [-6.417, 8.712, 14.728], [-3.816, 6.026, 14.705], [-0.927, 3.225, 14.81], [-1.299, 5.775, 15.236], [1.515, 3.291, 15.369], [-3.712, 8.423, 15.333], [-1.003, 8.66, 16.312], [1.69, 6.074, 16.449], [-3.622, 11.508, 16.591], [-5.106, 7.282, 17.087], [-2.468, 4.629, 17.095], [0.273, 1.968, 17.166], [-0.445, 6.609, 17.745], [-3.079, 9.283, 17.75], [2.237, 3.989, 17.832], [-0.348, 4.078, 18.44], [-3.005, 6.721, 18.428], [-5.642, 9.405, 18.428], [-3.192, 3.873, 19.501], [-5.837, 6.554, 19.498], [-0.486, 1.225, 19.555], [0.936, 5.344, 20.162], [-1.727, 7.998, 20.142], [-4.386, 10.678, 20.149], [-1.081, 3.34, 20.866], [-3.736, 5.988, 20.856], [-6.397, 8.664, 20.856], [-1.17, 5.901, 21.502], [-3.83, 8.566, 21.494], [1.517, 3.22, 21.485], [1.677, 6.054, 22.592], [-1.002, 8.729, 22.581], [-3.67, 11.411, 22.582], [-2.441, 4.612, 23.215], [-5.117, 7.292, 23.206], [0.244, 1.945, 23.211], [-0.439, 6.619, 23.926], [-3.112, 9.297, 23.924], [2.254, 3.945, 23.931], [-0.322, 4.054, 24.563], [-3.02, 6.714, 24.556], [-5.681, 9.399, 24.558], [-3.175, 3.874, 25.639], [-5.843, 6.55, 25.639], [-0.492, 1.214, 25.652], [0.948, 5.344, 26.296], [-1.749, 7.995, 26.272], [-4.405, 10.663, 26.297]]}, "structure_relaxed_in_r2scan": {"lattice_angstrom": [[4.015, 4.015, 0.0], [-8.029, 8.029, 0.0], [-0.969, 1.772, 41.29]], "species": ["Pd", "Pd", "Pd", "Ge", "Ge", "Ge", "Ge", "Ge", "Ge", "Pd", "Pd", "Pd", "Pd", "Pd", "Pd", "Ga", "Al", "Al", "Al", "Al", "Pd", "As", "As", "As", "As", "Ga", "Ga", "Ga", "Ga", "As", "As", "As", "As", "Al", "Al", "Al", "Al", "As", "As", "As", "As", "Ga", "Ga", "Ga", "Ga", "As", "As", "As", "As", "Al", "Al", "Al", "Al", "As", "As", "As", "As", "Ga", "Ga", "Ga", "Ga", "As", "As", "As", "As", "Al", "Al", "Al", "Al", "As", "As", "As", "As", "Ga", "Ga", "Ga", "Ga", "As", "As", "As", "As", "Al", "Pd", "Al", "Al", "Al", "Pd", "Pd", "Pd", "Pd", "Pd", "Pd", "Ge", "Ge", "Ge", "Ge", "Ge", "Ge", "Pd", "Pd", "Pd", "Pd", "Pd", "Pd", "Ge", "Ge", "Ge", "Ge", "Ge", "Ge", "Pd", "Pd", "Pd", "Pd", "Pd", "Pd", "Ge", "Ge", "Ge", "Ge", "Ge", "Ge", "Pd", "Pd", "Pd", "Pd", "Pd", "Pd", "Ge", "Ge", "Ge", "Ge", "Ge", "Ge", "Pd", "Pd", "Pd"], "cartesian_positions_angstrom": [[-2.779, 4.191, -14.334], [-0.088, 1.56, -14.359], [-5.416, 6.856, -14.366], [-0.164, 4.131, -13.714], [-2.869, 6.774, -13.657], [-5.552, 9.501, -13.685], [-2.746, 9.638, -12.647], [-0.066, 6.925, -12.55], [2.741, 4.331, -12.579], [-6.822, 8.151, -12.08], [-4.159, 5.433, -12.047], [-1.499, 2.893, -12.027], [0.66, 4.71, -11.306], [-2.22, 7.531, -11.206], [-4.891, 10.307, -11.219], [-4.688, 7.839, -10.968], [0.675, 2.208, -10.799], [-1.943, 5.027, -10.682], [-2.012, 9.773, -9.939], [-2.114, 2.358, -9.705], [-4.046, 4.15, -9.399], [-3.74, 6.601, -9.01], [-0.268, 5.647, -8.884], [-4.076, 10.146, -8.69], [-0.067, 1.989, -8.452], [-4.021, 8.224, -7.16], [-3.986, 12.008, -7.14], [0.048, 3.987, -7.086], [0.015, 7.992, -7.037], [-2.024, 8.044, -5.682], [-6.002, 8.024, -5.689], [2.046, 4.018, -5.669], [-1.98, 4.017, -5.67], [-2.007, 6.022, -4.256], [-2.007, 10.037, -4.256], [2.007, 2.007, -4.256], [2.007, 6.022, -4.256], [0.0, 6.022, -2.844], [-4.015, 6.022, -2.844], [-4.015, 10.037, -2.844], [0.0, 2.007, -2.844], [0.0, 8.029, -1.422], [-4.015, 8.029, -1.422], [0.0, 0.0, -1.422], [0.0, 4.015, -1.422], [-2.007, 8.029, 0.0], [-6.022, 8.029, 0.0], [2.007, 4.015, 0.0], [-2.007, 4.015, 0.0], [-2.007, 6.022, 1.411], [-2.007, 10.037, 1.411], [2.007, 2.007, 1.411], [2.007, 6.022, 1.411], [0.0, 6.022, 2.822], [-4.015, 6.022, 2.822], [-4.015, 10.037, 2.822], [0.0, 2.007, 2.822], [0.0, 8.029, 4.245], [-4.015, 8.029, 4.245], [0.0, 0.0, 4.245], [0.0, 4.015, 4.245], [-2.015, 8.008, 5.656], [-6.042, 8.045, 5.662], [2.018, 3.989, 5.686], [-1.99, 3.995, 5.648], [-2.068, 10.036, 7.032], [-1.982, 5.989, 7.068], [-1.945, 2.001, 7.076], [1.984, 1.986, 7.144], [-4.061, 5.954, 8.359], [0.069, 6.027, 8.452], [-4.016, 9.97, 8.526], [-0.014, 2.039, 8.61], [-4.033, 4.02, 9.869], [-3.946, 7.877, 9.858], [3.904, 3.963, 9.948], [0.009, 4.125, 10.009], [-5.995, 7.737, 11.179], [-2.078, 4.765, 11.235], [-1.964, 7.3, 11.368], [1.994, 4.039, 11.539], [-5.958, 9.81, 12.521], [-3.903, 8.332, 12.874], [-5.985, 6.39, 13.333], [-2.908, 4.038, 13.485], [-0.701, 1.054, 13.661], [-1.393, 7.871, 13.866], [0.895, 5.533, 14.143], [-4.326, 10.656, 14.352], [-6.436, 8.707, 14.712], [-3.815, 6.035, 14.724], [-0.97, 3.281, 14.825], [-1.283, 5.83, 15.321], [1.488, 3.317, 15.402], [-3.681, 8.435, 15.384], [-1.0, 8.694, 16.354], [1.703, 6.082, 16.488], [-3.624, 11.52, 16.601], [-5.122, 7.319, 17.094], [-2.468, 4.617, 17.132], [0.262, 1.981, 17.162], [-0.443, 6.62, 17.751], [-3.093, 9.323, 17.779], [2.253, 3.994, 17.845], [-0.353, 4.067, 18.484], [-3.023, 6.722, 18.458], [-5.684, 9.401, 18.487], [-3.184, 3.876, 19.517], [-5.828, 6.569, 19.514], [-0.469, 1.236, 19.561], [0.946, 5.345, 20.167], [-1.729, 8.008, 20.149], [-4.4, 10.698, 20.16], [-1.072, 3.336, 20.882], [-3.726, 5.987, 20.866], [-6.402, 8.665, 20.883], [-1.152, 5.917, 21.51], [-3.818, 8.588, 21.498], [1.528, 3.238, 21.498], [1.663, 6.05, 22.576], [-1.012, 8.716, 22.564], [-3.677, 11.392, 22.579], [-2.445, 4.627, 23.199], [-5.106, 7.283, 23.181], [0.249, 1.94, 23.185], [-0.438, 6.623, 23.927], [-3.112, 9.286, 23.92], [2.252, 3.949, 23.916], [-0.33, 4.05, 24.533], [-3.026, 6.71, 24.556], [-5.694, 9.379, 24.535], [-3.168, 3.902, 25.608], [-5.826, 6.551, 25.589], [-0.458, 1.213, 25.6], [0.962, 5.336, 26.261], [-1.753, 7.991, 26.273], [-4.435, 10.663, 26.253]]}}, {"contact_face": "(001)", "contact_strains_percent": [-1.7, -4.2], "area_angstrom2": 96.7, "formula": "Al24As42Ga25Ge40Pd52", "electron_barrier_eV": 0.95, "hole_barrier_eV": 0.79, "interface_energy_J_per_m2": 0.88, "rough_electron_barriers_at_the_semiconductors_upper_and_lower_faces_from_the_field_in_its_middle_eV": [1.02, 0.88], "k_mesh": [6, 2, 1], "largest_force_eV_per_angstrom": 0.034, "relaxation_settled": true, "thickest_mixed_layer_angstrom": 0.6, "contact_atoms": 92, "contact_atoms_over_3.6_angstrom_from_the_semiconductors": 56, "structure_from_the_learned_potential": {"lattice_angstrom": [[4.015, 4.015, 0.0], [-12.044, 12.044, 0.0], [-3.58, -0.255, 36.244]], "species": ["Pd", "Pd", "Pd", "Pd", "Pd", "Ge", "Ge", "Ge", "Ge", "Ge", "Ge", "Ge", "Ge", "Ge", "Ge", "Pd", "Pd", "Pd", "Pd", "Pd", "Pd", "Pd", "Pd", "Pd", "Pd", "Al", "Al", "Al", "Al", "Pd", "Pd", "Al", "Al", "As", "As", "As", "As", "As", "As", "Ga", "Ga", "Ga", "Ga", "Ga", "Ga", "As", "As", "As", "As", "As", "As", "Al", "Al", "Al", "Al", "Al", "Al", "As", "As", "As", "As", "As", "As", "Ga", "Ga", "Ga", "Ga", "Ga", "Ga", "As", "As", "As", "As", "As", "As", "Al", "Al", "Al", "Al", "Al", "Al", "As", "As", "As", "As", "As", "As", "Ga", "Ga", "Ga", "Ga", "Ga", "Ga", "As", "As", "As", "As", "As", "As", "Al", "Al", "Al", "Al", "Al", "Al", "As", "As", "As", "As", "As", "As", "Ga", "Ga", "Ga", "Ga", "Ga", "Ga", "Ga", "Pd", "Pd", "Pd", "Pd", "Pd", "Pd", "Pd", "Pd", "Pd", "Pd", "Ge", "Ge", "Ge", "Ge", "Ge", "Ge", "Ge", "Ge", "Ge", "Ge", "Pd", "Pd", "Pd", "Pd", "Pd", "Pd", "Pd", "Pd", "Pd", "Pd", "Ge", "Ge", "Ge", "Ge", "Ge", "Ge", "Ge", "Ge", "Ge", "Ge", "Pd", "Pd", "Pd", "Pd", "Pd", "Pd", "Pd", "Pd", "Pd", "Pd", "Ge", "Ge", "Ge", "Ge", "Ge", "Ge", "Ge", "Ge", "Ge", "Ge", "Pd", "Pd", "Pd", "Pd", "Pd"], "cartesian_positions_angstrom": [[-5.104, 6.798, -14.626], [-9.901, 11.59, -14.564], [-0.306, 1.88, -14.397], [-7.434, 9.058, -14.505], [-2.573, 4.208, -14.413], [-2.679, 6.734, -13.77], [-7.472, 11.558, -13.762], [-5.007, 9.171, -13.657], [-0.107, 4.354, -13.523], [-9.823, 14.02, -13.531], [-2.331, 9.498, -13.001], [-7.123, 14.25, -12.884], [-4.637, 11.854, -12.644], [0.039, 7.067, -12.59], [3.021, 4.936, -12.189], [-3.985, 5.544, -12.09], [-8.702, 10.258, -12.08], [-6.176, 7.786, -11.946], [-1.606, 3.374, -11.741], [-10.61, 12.406, -11.772], [-2.119, 7.624, -11.454], [-6.792, 12.274, -11.44], [-4.167, 9.754, -11.316], [-8.951, 14.722, -11.233], [0.708, 4.952, -11.161], [0.728, 2.491, -10.607], [-6.47, 9.94, -10.378], [-1.963, 5.49, -10.164], [-5.824, 5.931, -10.091], [-4.376, 12.238, -10.051], [-3.874, 3.833, -9.897], [-9.965, 10.333, -9.895], [-1.954, 2.265, -9.506], [-8.128, 14.147, -8.783], [-3.958, 9.978, -8.706], [-3.897, 6.136, -8.58], [-0.12, 5.744, -8.474], [0.082, 1.989, -8.306], [-7.942, 10.152, -8.41], [-4.049, 4.059, -7.175], [-4.033, 12.031, -7.168], [-7.994, 15.938, -7.12], [-8.042, 12.27, -7.134], [-4.032, 8.093, -7.08], [0.021, 3.911, -6.861], [-6.023, 12.056, -5.711], [-10.023, 12.048, -5.676], [-2.003, 8.035, -5.696], [-6.049, 8.021, -5.699], [2.087, 4.011, -5.621], [-2.082, 4.006, -5.653], [-6.022, 10.037, -4.256], [-10.037, 10.037, -4.256], [-2.007, 6.022, -4.256], [-6.022, 6.022, -4.256], [2.007, 2.007, -4.256], [-2.007, 2.007, -4.256], [-4.015, 10.037, -2.844], [-8.029, 10.037, -2.844], [0.0, 6.022, -2.844], [-4.015, 6.022, -2.844], [-8.029, 14.051, -2.844], [0.0, 2.007, -2.844], [-8.029, 8.029, -1.422], [-8.029, 12.044, -1.422], [-4.015, 4.015, -1.422], [-4.015, 8.029, -1.422], [0.0, 0.0, -1.422], [0.0, 4.015, -1.422], [-6.022, 12.044, 0.0], [-10.037, 12.044, 0.0], [-2.007, 8.029, 0.0], [-6.022, 8.029, 0.0], [2.007, 4.015, 0.0], [-2.007, 4.015, 0.0], [-6.022, 10.037, 1.411], [-10.037, 10.037, 1.411], [-2.007, 6.022, 1.411], [-6.022, 6.022, 1.411], [2.007, 2.007, 1.411], [-2.007, 2.007, 1.411], [-4.015, 10.037, 2.822], [-8.029, 10.037, 2.822], [0.0, 6.022, 2.822], [-4.015, 6.022, 2.822], [-8.029, 14.051, 2.822], [0.0, 2.007, 2.822], [-8.029, 8.029, 4.245], [-8.029, 12.044, 4.245], [-4.015, 4.015, 4.245], [-4.015, 8.029, 4.245], [0.0, 0.0, 4.245], [0.0, 4.015, 4.245], [-6.008, 12.032, 5.695], [-10.048, 12.001, 5.659], [-2.005, 8.093, 5.65], [-6.023, 8.069, 5.708], [2.005, 3.969, 5.669], [-2.007, 4.007, 5.678], [-1.992, 6.083, 7.006], [-10.012, 13.983, 7.059], [1.912, 5.98, 7.052], [-6.041, 14.035, 7.103], [-2.112, 10.076, 7.118], [-5.919, 10.068, 7.18], [-4.014, 6.027, 8.313], [-0.033, 2.044, 8.41], [-8.015, 10.083, 8.455], [-8.05, 13.896, 8.556], [-0.08, 5.922, 8.569], [-3.965, 9.975, 8.761], [3.153, 3.995, 9.524], [-3.454, 4.04, 9.562], [-7.656, 8.123, 9.913], [-0.864, 4.011, 10.036], [-8.133, 11.639, 10.359], [-3.625, 6.975, 10.532], [1.173, 1.9, 10.712], [-8.311, 14.085, 11.198], [-3.432, 9.337, 11.252], [-1.163, 7.059, 11.301], [1.464, 4.324, 11.351], [-5.8, 11.442, 11.433], [-5.744, 7.716, 11.78], [-2.792, 4.716, 11.9], [-10.117, 11.913, 11.944], [-7.904, 9.576, 12.052], [-0.77, 2.543, 12.159], [-5.186, 5.323, 12.237], [-6.296, 13.531, 12.646], [3.504, 4.069, 12.71], [0.821, 6.366, 12.736], [-3.869, 11.178, 12.914], [-4.115, 8.504, 13.561], [-8.965, 13.353, 13.602], [-1.787, 6.199, 13.614], [0.59, 3.748, 13.744], [-6.629, 10.818, 13.75], [-4.272, 6.018, 14.455], [-9.106, 10.89, 14.466], [0.665, 1.221, 14.521], [-1.934, 3.738, 14.523], [-6.521, 8.4, 14.576], [2.612, 3.254, 15.208], [0.12, 5.701, 15.271], [-2.267, 8.042, 15.245], [-4.6, 10.436, 15.299], [-7.042, 12.873, 15.171], [-1.393, 1.718, 15.977], [-3.855, 4.115, 16.06], [-6.161, 6.44, 16.075], [-8.585, 8.915, 15.976], [-11.012, 11.312, 16.043], [1.314, 2.002, 16.951], [-1.135, 4.378, 16.943], [-3.503, 6.736, 16.939], [-5.875, 9.17, 17.012], [-8.35, 11.61, 16.887], [1.339, 4.468, 17.722], [-1.067, 6.831, 17.798], [-3.393, 9.166, 17.788], [-5.905, 11.696, 17.688], [-8.262, 14.047, 17.736], [-0.662, 2.445, 18.487], [-3.063, 4.812, 18.54], [-5.409, 7.178, 18.534], [-7.906, 9.664, 18.436], [-10.276, 12.063, 18.492], [3.302, 3.986, 19.25], [0.899, 6.371, 19.351], [-1.485, 8.751, 19.398], [-3.912, 11.194, 19.19], [-6.323, 13.62, 19.299], [0.577, 3.736, 20.226], [-1.775, 6.039, 20.277], [-4.137, 8.472, 20.269], [-6.624, 10.938, 20.113], [-9.001, 13.33, 20.229], [0.552, 1.271, 20.954], [-1.837, 3.593, 21.066], [-4.217, 6.028, 21.078], [-6.665, 8.484, 20.888], [-9.043, 10.861, 21.012]]}, "structure_relaxed_in_r2scan": {"lattice_angstrom": [[4.015, 4.015, 0.0], [-12.044, 12.044, 0.0], [-3.67, -0.203, 36.195]], "species": ["Pd", "Pd", "Pd", "Pd", "Pd", "Ge", "Ge", "Ge", "Ge", "Ge", "Ge", "Ge", "Ge", "Ge", "Ge", "Pd", "Pd", "Pd", "Pd", "Pd", "Pd", "Pd", "Pd", "Pd", "Pd", "Al", "Al", "Al", "Al", "Pd", "Pd", "Al", "Al", "As", "As", "As", "As", "As", "As", "Ga", "Ga", "Ga", "Ga", "Ga", "Ga", "As", "As", "As", "As", "As", "As", "Al", "Al", "Al", "Al", "Al", "Al", "As", "As", "As", "As", "As", "As", "Ga", "Ga", "Ga", "Ga", "Ga", "Ga", "As", "As", "As", "As", "As", "As", "Al", "Al", "Al", "Al", "Al", "Al", "As", "As", "As", "As", "As", "As", "Ga", "Ga", "Ga", "Ga", "Ga", "Ga", "As", "As", "As", "As", "As", "As", "Al", "Al", "Al", "Al", "Al", "Al", "As", "As", "As", "As", "As", "As", "Ga", "Ga", "Ga", "Ga", "Ga", "Ga", "Ga", "Pd", "Pd", "Pd", "Pd", "Pd", "Pd", "Pd", "Pd", "Pd", "Pd", "Ge", "Ge", "Ge", "Ge", "Ge", "Ge", "Ge", "Ge", "Ge", "Ge", "Pd", "Pd", "Pd", "Pd", "Pd", "Pd", "Pd", "Pd", "Pd", "Pd", "Ge", "Ge", "Ge", "Ge", "Ge", "Ge", "Ge", "Ge", "Ge", "Ge", "Pd", "Pd", "Pd", "Pd", "Pd", "Pd", "Pd", "Pd", "Pd", "Pd", "Ge", "Ge", "Ge", "Ge", "Ge", "Ge", "Ge", "Ge", "Ge", "Ge", "Pd", "Pd", "Pd", "Pd", "Pd"], "cartesian_positions_angstrom": [[-5.018, 6.818, -14.644], [-9.851, 11.605, -14.558], [-0.231, 1.867, -14.257], [-7.428, 9.142, -14.506], [-2.616, 4.341, -14.413], [-2.61, 6.822, -13.82], [-7.418, 11.606, -13.8], [-4.982, 9.181, -13.707], [-0.163, 4.387, -13.549], [-9.769, 13.978, -13.527], [-2.322, 9.559, -13.078], [-7.087, 14.22, -12.947], [-4.586, 11.919, -12.686], [0.065, 7.16, -12.658], [2.847, 4.707, -12.243], [-4.009, 5.699, -12.104], [-8.698, 10.355, -12.078], [-6.078, 7.816, -11.933], [-1.492, 3.231, -11.783], [-10.697, 12.407, -11.815], [-2.095, 7.715, -11.483], [-6.735, 12.264, -11.44], [-4.101, 9.807, -11.342], [-8.799, 14.5, -11.147], [0.544, 5.072, -11.149], [0.803, 2.535, -10.649], [-6.293, 9.981, -10.202], [-1.959, 5.566, -10.205], [-5.849, 5.997, -10.08], [-4.261, 12.336, -10.171], [-3.73, 3.814, -10.096], [-10.059, 10.395, -9.945], [-1.958, 2.183, -9.508], [-8.131, 14.14, -8.685], [-4.019, 9.984, -8.684], [-3.933, 6.061, -8.556], [-0.179, 5.855, -8.417], [0.102, 1.99, -8.35], [-8.022, 10.18, -8.436], [-4.066, 4.041, -7.135], [-4.036, 12.056, -7.177], [-7.99, 15.974, -7.103], [-8.036, 12.261, -7.107], [-4.014, 8.058, -7.102], [0.017, 3.928, -6.921], [-6.021, 12.05, -5.701], [-10.018, 12.044, -5.662], [-2.022, 8.037, -5.665], [-6.042, 8.024, -5.708], [2.07, 4.011, -5.631], [-2.065, 4.006, -5.655], [-6.022, 10.037, -4.256], [-10.037, 10.037, -4.256], [-2.007, 6.022, -4.256], [-6.022, 6.022, -4.256], [2.007, 2.007, -4.256], [-2.007, 2.007, -4.256], [-4.015, 10.037, -2.844], [-8.029, 10.037, -2.844], [0.0, 6.022, -2.844], [-4.015, 6.022, -2.844], [-8.029, 14.051, -2.844], [0.0, 2.007, -2.844], [-8.029, 8.029, -1.422], [-8.029, 12.044, -1.422], [-4.015, 4.015, -1.422], [-4.015, 8.029, -1.422], [0.0, 0.0, -1.422], [0.0, 4.015, -1.422], [-6.022, 12.044, 0.0], [-10.037, 12.044, 0.0], [-2.007, 8.029, 0.0], [-6.022, 8.029, 0.0], [2.007, 4.015, 0.0], [-2.007, 4.015, 0.0], [-6.022, 10.037, 1.411], [-10.037, 10.037, 1.411], [-2.007, 6.022, 1.411], [-6.022, 6.022, 1.411], [2.007, 2.007, 1.411], [-2.007, 2.007, 1.411], [-4.015, 10.037, 2.822], [-8.029, 10.037, 2.822], [0.0, 6.022, 2.822], [-4.015, 6.022, 2.822], [-8.029, 14.051, 2.822], [0.0, 2.007, 2.822], [-8.029, 8.029, 4.245], [-8.029, 12.044, 4.245], [-4.015, 4.015, 4.245], [-4.015, 8.029, 4.245], [0.0, 0.0, 4.245], [0.0, 4.015, 4.245], [-6.015, 12.02, 5.67], [-10.034, 11.981, 5.639], [-1.994, 8.061, 5.654], [-6.024, 8.062, 5.684], [2.002, 3.98, 5.663], [-2.006, 4.006, 5.679], [-1.965, 6.058, 7.059], [-9.989, 13.966, 7.027], [1.926, 5.983, 7.075], [-6.012, 14.01, 7.089], [-2.075, 10.064, 7.096], [-5.948, 10.058, 7.16], [-4.011, 6.058, 8.337], [0.002, 1.952, 8.368], [-8.019, 10.02, 8.487], [-8.025, 13.854, 8.506], [-0.025, 5.87, 8.617], [-3.972, 9.968, 8.638], [3.371, 3.963, 9.604], [-3.459, 4.051, 9.564], [-7.651, 8.039, 9.958], [-0.951, 3.912, 9.943], [-8.152, 11.712, 10.259], [-3.641, 7.096, 10.522], [1.146, 2.06, 10.74], [-8.336, 14.098, 11.207], [-3.597, 9.517, 11.179], [-1.176, 7.088, 11.251], [1.435, 4.502, 11.233], [-5.864, 11.585, 11.434], [-5.78, 7.742, 11.783], [-2.905, 4.832, 11.902], [-10.161, 11.986, 11.853], [-7.913, 9.684, 12.038], [-0.805, 2.679, 12.141], [-5.322, 5.321, 12.208], [-6.341, 13.64, 12.707], [3.437, 4.172, 12.667], [0.788, 6.472, 12.774], [-3.942, 11.271, 12.936], [-4.214, 8.61, 13.562], [-9.091, 13.43, 13.607], [-1.805, 6.225, 13.599], [0.568, 3.888, 13.72], [-6.655, 10.954, 13.792], [-4.316, 6.119, 14.379], [-9.119, 10.979, 14.442], [0.53, 1.383, 14.496], [-1.908, 3.803, 14.525], [-6.604, 8.54, 14.538], [2.554, 3.335, 15.174], [0.084, 5.81, 15.277], [-2.296, 8.128, 15.14], [-4.631, 10.517, 15.296], [-7.135, 13.028, 15.163], [-1.46, 1.808, 16.007], [-3.873, 4.226, 16.03], [-6.189, 6.531, 16.016], [-8.647, 9.01, 15.968], [-11.068, 11.453, 15.998], [1.254, 2.104, 16.926], [-1.183, 4.484, 16.932], [-3.52, 6.837, 16.893], [-5.928, 9.259, 16.96], [-8.406, 11.714, 16.866], [1.275, 4.56, 17.712], [-1.087, 6.921, 17.771], [-3.444, 9.253, 17.722], [-5.954, 11.776, 17.631], [-8.328, 14.156, 17.689], [-0.728, 2.546, 18.487], [-3.081, 4.911, 18.537], [-5.477, 7.283, 18.474], [-7.95, 9.748, 18.388], [-10.344, 12.156, 18.454], [3.249, 4.08, 19.207], [0.87, 6.486, 19.373], [-1.523, 8.85, 19.326], [-3.963, 11.282, 19.123], [-6.367, 13.716, 19.241], [0.52, 3.849, 20.201], [-1.784, 6.156, 20.288], [-4.199, 8.564, 20.158], [-6.66, 11.056, 20.055], [-9.061, 13.432, 20.138], [0.492, 1.37, 20.884], [-1.892, 3.698, 21.148], [-4.236, 6.1, 20.997], [-6.737, 8.601, 20.795], [-9.072, 10.956, 20.954]]}}, {"contact_face": "(001)", "contact_strains_percent": [1.0, -6.8], "area_angstrom2": 96.7, "formula": "Al24As42Ga24Ge49Pd62", "electron_barrier_eV": 1.03, "hole_barrier_eV": 0.71, "interface_energy_J_per_m2": 0.87, "rough_electron_barriers_at_the_semiconductors_upper_and_lower_faces_from_the_field_in_its_middle_eV": [1.13, 0.93], "k_mesh": [4, 4, 1], "largest_force_eV_per_angstrom": 0.075, "relaxation_settled": true, "thickest_mixed_layer_angstrom": 1.4, "contact_atoms": 111, "contact_atoms_over_3.6_angstrom_from_the_semiconductors": 72, "structure_from_the_learned_potential": {"lattice_angstrom": [[4.015, 8.029, 0.0], [-8.029, 8.029, 0.0], [0.281, 4.888, 39.081]], "species": ["Pd", "Pd", "Pd", "Pd", "Pd", "Ge", "Ge", "Ge", "Ge", "Ge", "Ge", "Ge", "Ge", "Ge", "Ge", "Pd", "Pd", "Pd", "Pd", "Pd", "Pd", "Pd", "Pd", "Pd", "Pd", "Al", "Al", "Al", "Al", "Al", "Pd", "Al", "Pd", "As", "As", "As", "As", "As", "As", "Ga", "Ga", "Ga", "Ga", "Ga", "Ga", "As", "As", "As", "As", "As", "As", "Al", "Al", "Al", "Al", "Al", "Al", "As", "As", "As", "As", "As", "As", "Ga", "Ga", "Ga", "Ga", "Ga", "Ga", "As", "As", "As", "As", "As", "As", "Al", "Al", "Al", "Al", "Al", "Al", "As", "As", "As", "As", "As", "As", "Ga", "Ga", "Ga", "Ga", "Ga", "Ga", "As", "As", "As", "As", "As", "As", "Al", "Al", "Al", "Al", "Al", "Al", "As", "As", "As", "As", "As", "As", "Ga", "Ga", "Ga", "Ga", "Ga", "Pd", "Pd", "Pd", "Pd", "Pd", "Pd", "Pd", "Pd", "Pd", "Pd", "Ga", "Ge", "Ge", "Ge", "Ge", "Ge", "Ge", "Ge", "Ge", "Ge", "Pd", "Pd", "Pd", "Pd", "Pd", "Pd", "Pd", "Pd", "Pd", "Pd", "Ge", "Ge", "Ge", "Ge", "Ge", "Ge", "Ge", "Ge", "Ge", "Ge", "Pd", "Pd", "Pd", "Pd", "Pd", "Pd", "Pd", "Pd", "Pd", "Pd", "Ge", "Ge", "Ge", "Ge", "Ge", "Ge", "Ge", "Ge", "Ge", "Ge", "Pd", "Pd", "Pd", "Pd", "Pd", "Pd", "Pd", "Pd", "Pd", "Pd", "Ge", "Ge", "Ge", "Ge", "Ge", "Ge", "Ge", "Ge", "Ge", "Ge", "Pd", "Pd", "Pd", "Pd", "Pd"], "cartesian_positions_angstrom": [[0.733, 2.485, -14.66], [-5.104, 5.569, -14.581], [-4.07, 12.046, -14.56], [1.378, 8.726, -14.506], [-1.573, 7.277, -14.45], [-1.674, 3.005, -13.774], [-4.064, 7.826, -13.734], [1.446, 4.814, -13.804], [-3.43, 14.435, -13.738], [-0.812, 9.571, -13.466], [-6.511, 8.922, -12.954], [-3.247, 10.445, -12.616], [-0.684, 5.734, -12.633], [-4.281, 4.689, -12.452], [2.215, 8.105, -12.227], [-5.593, 11.242, -12.264], [-2.737, 12.789, -12.053], [-2.898, 6.73, -11.825], [-0.36, 2.077, -11.849], [-0.231, 7.941, -11.62], [-2.17, 4.043, -11.496], [-3.554, 15.409, -11.346], [-4.782, 8.683, -11.262], [-0.844, 10.688, -11.137], [0.606, 4.638, -10.706], [-4.904, 13.033, -10.705], [-5.462, 6.271, -10.365], [-2.36, 8.877, -10.406], [1.716, 9.902, -10.121], [-6.373, 10.305, -10.052], [1.977, 7.055, -10.0], [-1.844, 5.893, -9.768], [-3.041, 12.042, -9.345], [-3.761, 14.482, -8.875], [-4.178, 9.729, -8.844], [-0.273, 10.054, -8.652], [-0.24, 2.058, -8.535], [0.21, 6.039, -8.513], [-3.929, 5.93, -8.451], [-0.04, 8.083, -7.151], [0.0, 4.032, -7.09], [-0.022, 11.963, -7.084], [-4.035, 7.968, -7.091], [-3.974, 12.059, -7.127], [-0.013, 0.124, -7.046], [-2.011, 12.037, -5.653], [-6.028, 8.032, -5.662], [2.044, 4.008, -5.724], [1.968, 8.036, -5.686], [-2.011, 4.011, -5.665], [-2.02, 8.039, -5.682], [-2.007, 10.037, -4.256], [-6.022, 6.022, -4.256], [-6.022, 10.037, -4.256], [2.007, 6.022, -4.256], [2.007, 10.037, -4.256], [-2.007, 6.022, -4.256], [0.0, 10.037, -2.844], [-4.015, 6.022, -2.844], [-4.015, 10.037, -2.844], [-4.015, 14.051, -2.844], [0.0, 2.007, -2.844], [0.0, 6.022, -2.844], [0.0, 12.044, -1.422], [-4.015, 8.029, -1.422], [-4.015, 12.044, -1.422], [0.0, 0.0, -1.422], [0.0, 4.015, -1.422], [0.0, 8.029, -1.422], [-2.007, 12.044, 0.0], [-6.022, 8.029, 0.0], [2.007, 4.015, 0.0], [2.007, 8.029, 0.0], [-2.007, 4.015, 0.0], [-2.007, 8.029, 0.0], [-2.007, 10.037, 1.411], [-6.022, 6.022, 1.411], [-6.022, 10.037, 1.411], [2.007, 6.022, 1.411], [2.007, 10.037, 1.411], [-2.007, 6.022, 1.411], [0.0, 10.037, 2.822], [-4.015, 6.022, 2.822], [-4.015, 10.037, 2.822], [-4.015, 14.051, 2.822], [0.0, 2.007, 2.822], [0.0, 6.022, 2.822], [0.0, 12.044, 4.245], [-4.015, 8.029, 4.245], [-4.015, 12.044, 4.245], [0.0, 0.0, 4.245], [0.0, 4.015, 4.245], [0.0, 8.029, 4.245], [-2.018, 12.056, 5.71], [-6.025, 8.075, 5.734], [2.026, 3.872, 5.685], [2.036, 8.022, 5.654], [-2.017, 4.02, 5.641], [-2.027, 8.062, 5.63], [2.063, 5.928, 6.931], [-2.132, 6.06, 6.99], [-5.917, 6.064, 7.11], [-1.921, 2.022, 7.059], [-2.132, 10.012, 7.101], [-6.074, 10.003, 7.335], [-0.022, 6.009, 8.141], [-0.016, 10.198, 8.32], [-3.987, 13.902, 8.438], [-3.942, 6.214, 8.629], [-0.135, 2.072, 8.745], [-4.0, 9.748, 8.784], [0.694, 8.04, 9.215], [3.172, 7.85, 9.677], [-3.258, 11.918, 9.745], [-3.646, 4.13, 9.923], [-0.198, 5.52, 10.498], [-3.736, 7.918, 10.564], [-1.126, 3.254, 10.85], [-0.106, 9.827, 10.918], [-2.946, 14.448, 10.942], [2.278, 4.989, 10.923], [-4.564, 10.517, 11.459], [-1.589, 12.062, 11.614], [-2.429, 5.63, 11.604], [0.169, 0.925, 11.66], [1.128, 7.395, 11.622], [-1.432, 7.93, 11.926], [1.125, 3.156, 12.092], [-4.779, 6.329, 12.174], [1.874, 9.626, 12.382], [-3.862, 12.735, 12.44], [-3.857, 8.828, 13.056], [-0.713, 10.461, 13.279], [-1.523, 4.131, 13.259], [-7.117, 7.381, 13.314], [1.705, 5.755, 13.326], [-6.142, 9.71, 13.973], [-0.671, 6.463, 13.979], [-3.928, 4.79, 14.016], [2.552, 8.022, 14.146], [-3.088, 11.184, 14.124], [-1.935, 8.787, 14.738], [-4.244, 13.662, 14.848], [1.38, 10.458, 14.824], [-5.044, 7.249, 14.737], [0.549, 4.029, 14.716], [0.43, 8.158, 15.502], [-1.898, 12.94, 15.537], [-0.226, 1.724, 15.5], [-2.718, 6.489, 15.487], [-5.133, 11.354, 15.563], [-0.227, 5.58, 16.488], [-2.636, 10.342, 16.555], [2.98, 7.195, 16.593], [-3.444, 3.972, 16.546], [-5.834, 8.788, 16.494], [2.122, 4.872, 17.301], [-0.275, 9.68, 17.3], [-2.663, 14.502, 17.284], [-1.05, 3.267, 17.26], [-3.509, 8.048, 17.269], [0.892, 7.262, 18.042], [-1.489, 12.072, 18.047], [0.176, 0.867, 18.034], [-2.262, 5.668, 18.024], [-4.708, 10.472, 18.048], [-1.459, 7.983, 18.794], [-3.837, 12.785, 18.786], [1.808, 9.573, 18.754], [-4.634, 6.35, 18.786], [0.969, 3.184, 18.803], [1.691, 5.742, 19.817], [-0.716, 10.514, 19.814], [-7.112, 7.303, 19.783], [-1.507, 4.111, 19.782], [-3.923, 8.93, 19.801], [-0.696, 6.422, 20.549], [-3.051, 11.254, 20.569], [2.594, 8.042, 20.528], [-3.878, 4.802, 20.544], [-6.296, 9.621, 20.528], [-1.914, 8.827, 21.32], [-4.261, 13.649, 21.291], [1.371, 10.431, 21.265], [-5.059, 7.209, 21.287], [0.542, 4.034, 21.303], [0.492, 8.137, 21.996], [-1.903, 12.941, 22.116], [-0.289, 1.707, 22.055], [-2.724, 6.507, 22.097], [-5.131, 11.323, 22.016], [-0.242, 5.584, 23.098], [-2.659, 10.408, 23.149], [3.102, 7.188, 23.063], [-3.425, 3.919, 23.024], [-5.82, 8.733, 23.035], [2.156, 4.884, 23.748], [-0.363, 9.656, 23.735], [-2.609, 14.487, 23.916], [-1.071, 3.269, 23.769], [-3.487, 8.055, 23.855]]}, "structure_relaxed_in_r2scan": {"lattice_angstrom": [[4.015, 8.029, 0.0], [-8.029, 8.029, 0.0], [0.271, 4.887, 39.093]], "species": ["Pd", "Pd", "Pd", "Pd", "Pd", "Ge", "Ge", "Ge", "Ge", "Ge", "Ge", "Ge", "Ge", "Ge", "Ge", "Pd", "Pd", "Pd", "Pd", "Pd", "Pd", "Pd", "Pd", "Pd", "Pd", "Al", "Al", "Al", "Al", "Al", "Pd", "Al", "Pd", "As", "As", "As", "As", "As", "As", "Ga", "Ga", "Ga", "Ga", "Ga", "Ga", "As", "As", "As", "As", "As", "As", "Al", "Al", "Al", "Al", "Al", "Al", "As", "As", "As", "As", "As", "As", "Ga", "Ga", "Ga", "Ga", "Ga", "Ga", "As", "As", "As", "As", "As", "As", "Al", "Al", "Al", "Al", "Al", "Al", "As", "As", "As", "As", "As", "As", "Ga", "Ga", "Ga", "Ga", "Ga", "Ga", "As", "As", "As", "As", "As", "As", "Al", "Al", "Al", "Al", "Al", "Al", "As", "As", "As", "As", "As", "As", "Ga", "Ga", "Ga", "Ga", "Ga", "Pd", "Pd", "Pd", "Pd", "Pd", "Pd", "Pd", "Pd", "Pd", "Pd", "Ga", "Ge", "Ge", "Ge", "Ge", "Ge", "Ge", "Ge", "Ge", "Ge", "Pd", "Pd", "Pd", "Pd", "Pd", "Pd", "Pd", "Pd", "Pd", "Pd", "Ge", "Ge", "Ge", "Ge", "Ge", "Ge", "Ge", "Ge", "Ge", "Ge", "Pd", "Pd", "Pd", "Pd", "Pd", "Pd", "Pd", "Pd", "Pd", "Pd", "Ge", "Ge", "Ge", "Ge", "Ge", "Ge", "Ge", "Ge", "Ge", "Ge", "Pd", "Pd", "Pd", "Pd", "Pd", "Pd", "Pd", "Pd", "Pd", "Pd", "Ge", "Ge", "Ge", "Ge", "Ge", "Ge", "Ge", "Ge", "Ge", "Ge", "Pd", "Pd", "Pd", "Pd", "Pd"], "cartesian_positions_angstrom": [[0.75, 2.477, -14.647], [-5.052, 5.58, -14.577], [-4.112, 12.029, -14.565], [1.465, 8.77, -14.52], [-1.65, 7.225, -14.488], [-1.665, 3.048, -13.765], [-4.078, 7.847, -13.714], [1.463, 4.833, -13.776], [-3.448, 14.43, -13.741], [-0.747, 9.497, -13.455], [-6.549, 8.894, -12.931], [-3.23, 10.441, -12.605], [-0.742, 5.711, -12.671], [-4.294, 4.618, -12.466], [2.142, 8.181, -12.161], [-5.593, 11.221, -12.275], [-2.746, 12.795, -12.07], [-2.949, 6.696, -11.836], [-0.344, 2.094, -11.822], [-0.281, 7.864, -11.524], [-2.182, 4.03, -11.445], [-3.591, 15.393, -11.296], [-4.792, 8.667, -11.253], [-0.848, 10.643, -11.127], [0.615, 4.662, -10.767], [-4.912, 13.022, -10.712], [-5.46, 6.259, -10.374], [-2.375, 8.845, -10.4], [1.791, 9.932, -10.021], [-6.379, 10.342, -10.041], [1.973, 7.037, -9.96], [-1.858, 5.898, -9.773], [-3.049, 12.057, -9.357], [-3.751, 14.491, -8.834], [-4.181, 9.738, -8.864], [-0.265, 10.045, -8.642], [-0.213, 2.047, -8.473], [0.192, 6.006, -8.517], [-3.942, 5.935, -8.442], [-0.037, 8.069, -7.176], [-0.007, 4.033, -7.068], [-0.031, 11.961, -7.1], [-4.031, 7.978, -7.104], [-3.975, 12.133, -7.14], [0.006, 0.105, -7.019], [-2.014, 12.04, -5.656], [-6.008, 8.034, -5.646], [2.047, 4.013, -5.72], [1.962, 8.032, -5.685], [-2.025, 4.015, -5.659], [-2.015, 8.035, -5.69], [-2.007, 10.037, -4.256], [-6.022, 6.022, -4.256], [-6.022, 10.037, -4.256], [2.007, 6.022, -4.256], [2.007, 10.037, -4.256], [-2.007, 6.022, -4.256], [0.0, 10.037, -2.844], [-4.015, 6.022, -2.844], [-4.015, 10.037, -2.844], [-4.015, 14.051, -2.844], [0.0, 2.007, -2.844], [0.0, 6.022, -2.844], [0.0, 12.044, -1.422], [-4.015, 8.029, -1.422], [-4.015, 12.044, -1.422], [0.0, 0.0, -1.422], [0.0, 4.015, -1.422], [0.0, 8.029, -1.422], [-2.007, 12.044, 0.0], [-6.022, 8.029, 0.0], [2.007, 4.015, 0.0], [2.007, 8.029, 0.0], [-2.007, 4.015, 0.0], [-2.007, 8.029, 0.0], [-2.007, 10.037, 1.411], [-6.022, 6.022, 1.411], [-6.022, 10.037, 1.411], [2.007, 6.022, 1.411], [2.007, 10.037, 1.411], [-2.007, 6.022, 1.411], [0.0, 10.037, 2.822], [-4.015, 6.022, 2.822], [-4.015, 10.037, 2.822], [-4.015, 14.051, 2.822], [0.0, 2.007, 2.822], [0.0, 6.022, 2.822], [0.0, 12.044, 4.245], [-4.015, 8.029, 4.245], [-4.015, 12.044, 4.245], [0.0, 0.0, 4.245], [0.0, 4.015, 4.245], [0.0, 8.029, 4.245], [-2.019, 12.057, 5.698], [-6.027, 8.083, 5.732], [2.015, 3.881, 5.685], [2.035, 8.023, 5.642], [-2.014, 4.022, 5.632], [-2.032, 8.077, 5.627], [2.067, 5.94, 6.947], [-2.147, 6.069, 6.985], [-5.921, 6.06, 7.114], [-1.926, 2.02, 7.052], [-2.15, 10.028, 7.118], [-6.074, 10.013, 7.345], [-0.029, 6.068, 8.116], [-0.02, 10.209, 8.286], [-3.99, 13.875, 8.437], [-3.951, 6.188, 8.621], [-0.148, 2.064, 8.736], [-4.014, 9.79, 8.794], [0.69, 8.063, 9.228], [3.204, 7.83, 9.702], [-3.199, 11.926, 9.755], [-3.615, 4.098, 9.872], [-0.203, 5.481, 10.443], [-3.753, 7.908, 10.542], [-1.134, 3.243, 10.834], [-0.145, 9.81, 10.888], [-2.959, 14.436, 10.923], [2.299, 5.001, 10.877], [-4.674, 10.449, 11.392], [-1.523, 12.086, 11.602], [-2.432, 5.616, 11.592], [0.249, 0.95, 11.634], [1.05, 7.376, 11.627], [-1.484, 7.937, 11.926], [1.104, 3.203, 12.117], [-4.774, 6.349, 12.184], [1.884, 9.598, 12.336], [-3.842, 12.654, 12.398], [-3.874, 8.856, 13.051], [-0.716, 10.45, 13.249], [-1.528, 4.116, 13.253], [-7.12, 7.363, 13.285], [1.743, 5.756, 13.29], [-6.2, 9.692, 13.997], [-0.675, 6.461, 13.96], [-3.927, 4.796, 14.03], [2.564, 8.042, 14.123], [-3.024, 11.212, 14.133], [-1.925, 8.792, 14.749], [-4.255, 13.663, 14.845], [1.364, 10.447, 14.82], [-5.045, 7.253, 14.761], [0.582, 4.061, 14.733], [0.428, 8.155, 15.482], [-1.892, 12.963, 15.553], [-0.246, 1.75, 15.502], [-2.715, 6.506, 15.467], [-5.105, 11.335, 15.547], [-0.207, 5.585, 16.506], [-2.635, 10.348, 16.563], [2.976, 7.208, 16.563], [-3.455, 3.961, 16.539], [-5.83, 8.78, 16.511], [2.154, 4.865, 17.284], [-0.28, 9.665, 17.293], [-2.691, 14.482, 17.294], [-1.06, 3.266, 17.262], [-3.483, 8.049, 17.273], [0.929, 7.267, 18.057], [-1.477, 12.069, 18.078], [0.158, 0.86, 18.038], [-2.287, 5.65, 18.023], [-4.696, 10.46, 18.07], [-1.438, 7.963, 18.79], [-3.834, 12.778, 18.805], [1.798, 9.59, 18.771], [-4.647, 6.362, 18.791], [0.976, 3.18, 18.79], [1.721, 5.727, 19.8], [-0.713, 10.515, 19.82], [-7.113, 7.334, 19.798], [-1.503, 4.132, 19.796], [-3.907, 8.914, 19.808], [-0.652, 6.433, 20.545], [-3.059, 11.247, 20.575], [2.574, 8.042, 20.522], [-3.885, 4.81, 20.542], [-6.253, 9.648, 20.522], [-1.887, 8.817, 21.317], [-4.24, 13.657, 21.305], [1.36, 10.44, 21.27], [-5.075, 7.207, 21.312], [0.571, 4.039, 21.298], [0.519, 8.129, 22.026], [-1.89, 12.934, 22.136], [-0.283, 1.711, 22.041], [-2.718, 6.503, 22.101], [-5.116, 11.327, 22.053], [-0.216, 5.579, 23.095], [-2.658, 10.345, 23.152], [3.104, 7.181, 23.063], [-3.423, 3.949, 23.049], [-5.834, 8.745, 23.063], [2.164, 4.885, 23.774], [-0.318, 9.663, 23.724], [-2.572, 14.501, 23.959], [-1.079, 3.258, 23.753], [-3.517, 8.028, 23.862]]}}, {"contact_face": "(110)", "contact_strains_percent": [1.0, -6.4], "area_angstrom2": 80.6, "formula": "Al19As40Ga20Ge32Pd38", "electron_barrier_eV": 1.01, "hole_barrier_eV": 0.73, "interface_energy_J_per_m2": 0.97, "rough_electron_barriers_at_the_semiconductors_upper_and_lower_faces_from_the_field_in_its_middle_eV": [1.14, 0.89], "k_mesh": [4, 4, 1], "largest_force_eV_per_angstrom": 0.062, "relaxation_settled": true, "thickest_mixed_layer_angstrom": 0.1, "contact_atoms": 70, "contact_atoms_over_3.6_angstrom_from_the_semiconductors": 45, "structure_from_the_learned_potential": {"lattice_angstrom": [[4.015, 8.029, 0.0], [-8.029, 4.015, 0.0], [-2.732, -2.467, 36.279]], "species": ["Pd", "Pd", "Pd", "Pd", "Ge", "Ge", "Ge", "Ge", "Pd", "Pd", "Pd", "Pd", "Ge", "Ge", "Ge", "Pd", "Pd", "Pd", "Pd", "Al", "Al", "Pd", "Al", "Al", "As", "As", "As", "As", "As", "Ga", "Ga", "Ga", "Ga", "Ga", "As", "As", "As", "As", "As", "Al", "Al", "Al", "Al", "Al", "As", "As", "As", "As", "As", "Ga", "Ga", "Ga", "Ga", "Ga", "As", "As", "As", "As", "As", "Al", "Al", "Al", "Al", "Al", "As", "As", "As", "As", "As", "Ga", "Ga", "Ga", "Ga", "Ga", "As", "As", "As", "As", "As", "Al", "Al", "Al", "Al", "Al", "As", "As", "As", "As", "As", "Ga", "Ga", "Ga", "Ga", "Ga", "As", "As", "As", "As", "As", "Pd", "Ge", "Pd", "Pd", "Pd", "Pd", "Ge", "Ge", "Ge", "Ge", "Pd", "Pd", "Pd", "Pd", "Ge", "Ge", "Ge", "Ge", "Pd", "Pd", "Pd", "Pd", "Ge", "Ge", "Ge", "Ge", "Pd", "Pd", "Pd", "Pd", "Ge", "Ge", "Ge", "Ge", "Pd", "Pd", "Pd", "Pd", "Ge", "Ge", "Ge", "Ge", "Pd", "Pd", "Pd", "Pd", "Ge", "Ge", "Ge", "Ge"], "cartesian_positions_angstrom": [[-0.706, 5.544, -13.925], [-2.568, 1.506, -13.869], [-4.613, 7.525, -13.778], [-6.629, 3.506, -13.709], [-3.238, 5.532, -13.231], [2.887, 7.676, -13.058], [-1.391, 3.432, -12.79], [-3.517, 9.454, -12.571], [1.86, 5.604, -12.523], [-4.032, 3.267, -12.345], [-1.995, 7.486, -12.232], [0.098, 1.495, -12.143], [0.102, 8.818, -11.568], [1.214, 3.611, -11.354], [-6.019, 4.058, -11.169], [-0.736, 5.152, -10.999], [-3.724, 5.525, -10.804], [-4.512, 8.249, -10.611], [-1.992, 9.68, -10.33], [-2.45, 3.482, -10.233], [1.962, 6.467, -10.137], [-1.956, 1.059, -10.069], [-2.046, 7.069, -9.732], [-5.954, 6.069, -9.589], [-3.956, 10.086, -8.718], [-0.042, 10.033, -8.681], [0.004, 6.063, -8.609], [-0.126, 1.99, -8.568], [-3.9, 6.049, -8.273], [0.012, 0.014, -7.141], [-0.048, 4.024, -7.141], [0.031, 8.1, -7.114], [-4.044, 8.231, -7.065], [-3.999, 3.92, -7.027], [-6.036, 3.996, -5.674], [1.965, 4.032, -5.69], [2.031, 8.017, -5.69], [-1.991, 4.002, -5.651], [-1.996, 8.056, -5.681], [-2.007, 10.037, -4.256], [-6.022, 6.022, -4.256], [2.007, 6.022, -4.256], [-2.007, 2.007, -4.256], [-2.007, 6.022, -4.256], [0.0, 10.037, -2.844], [-4.015, 6.022, -2.844], [-4.015, 10.037, -2.844], [0.0, 2.007, -2.844], [0.0, 6.022, -2.844], [-4.015, 4.015, -1.422], [-4.015, 8.029, -1.422], [0.0, 0.0, -1.422], [0.0, 4.015, -1.422], [0.0, 8.029, -1.422], [-6.022, 4.015, 0.0], [2.007, 4.015, 0.0], [2.007, 8.029, 0.0], [-2.007, 4.015, 0.0], [-2.007, 8.029, 0.0], [-2.007, 10.037, 1.411], [-6.022, 6.022, 1.411], [2.007, 6.022, 1.411], [-2.007, 2.007, 1.411], [-2.007, 6.022, 1.411], [0.0, 10.037, 2.822], [-4.015, 6.022, 2.822], [-4.015, 10.037, 2.822], [0.0, 2.007, 2.822], [0.0, 6.022, 2.822], [-4.015, 4.015, 4.245], [-4.015, 8.029, 4.245], [0.0, 0.0, 4.245], [0.0, 4.015, 4.245], [0.0, 8.029, 4.245], [-6.032, 3.983, 5.673], [2.022, 4.029, 5.663], [1.99, 8.002, 5.69], [-2.009, 4.015, 5.637], [-1.991, 8.055, 5.698], [-6.025, 6.016, 7.024], [-2.114, 2.017, 7.041], [-1.908, 6.009, 7.05], [2.043, 5.996, 7.14], [-2.025, 10.05, 7.171], [-0.077, 2.067, 8.33], [-3.955, 5.953, 8.345], [0.051, 5.932, 8.569], [-4.035, 2.06, 8.608], [-4.019, 10.045, 8.647], [-0.045, 0.202, 9.859], [-3.962, 7.851, 9.858], [0.03, 7.99, 9.913], [-0.13, 3.875, 9.992], [-3.939, 4.147, 10.02], [-6.006, 7.248, 11.112], [-6.078, 4.732, 11.206], [-1.945, 7.603, 11.28], [1.974, 8.406, 11.387], [-2.016, 4.005, 11.641], [-3.068, 9.528, 12.133], [2.913, 6.665, 12.789], [-1.249, 6.011, 13.013], [-2.844, 2.043, 13.094], [-5.401, 8.196, 13.267], [-6.964, 4.015, 13.414], [-1.319, 10.18, 13.604], [0.204, 4.235, 13.876], [0.139, 7.998, 14.088], [-5.874, 6.025, 14.247], [-2.371, 8.078, 14.702], [-0.364, 2.037, 14.848], [1.492, 6.108, 14.914], [-4.405, 4.065, 14.858], [-2.366, 5.595, 15.218], [3.575, 7.616, 15.317], [-4.516, 8.856, 15.658], [-2.5, 2.84, 15.665], [-2.468, 10.461, 16.223], [-0.448, 4.406, 16.421], [-4.407, 6.463, 16.358], [1.539, 8.485, 16.385], [-1.052, 8.458, 16.795], [1.045, 2.436, 16.873], [-5.299, 4.335, 17.298], [0.679, 6.368, 17.367], [-1.898, 6.352, 17.834], [0.156, 0.328, 17.867], [-3.919, 2.355, 17.861], [2.165, 4.4, 17.85], [-1.868, 3.911, 18.442], [-3.817, 9.923, 18.358], [-3.978, 7.178, 18.882], [-1.937, 1.189, 18.848], [-1.902, 8.709, 19.382], [0.151, 2.777, 19.331], [-3.908, 4.746, 19.488], [2.145, 6.768, 19.431], [-0.461, 6.722, 19.951], [-6.521, 4.785, 20.025], [-4.806, 2.614, 20.346], [1.308, 4.658, 20.444], [-1.254, 4.619, 21.017], [-3.361, 10.657, 20.92], [0.699, 8.673, 20.924], [-5.321, 6.668, 21.056], [-1.275, 2.17, 21.433], [-3.289, 8.218, 21.49], [-3.326, 5.518, 22.026], [2.657, 7.543, 22.064]]}, "structure_relaxed_in_r2scan": {"lattice_angstrom": [[4.015, 8.029, 0.0], [-8.029, 4.015, 0.0], [-2.715, -2.48, 36.258]], "species": ["Pd", "Pd", "Pd", "Pd", "Ge", "Ge", "Ge", "Ge", "Pd", "Pd", "Pd", "Pd", "Ge", "Ge", "Ge", "Pd", "Pd", "Pd", "Pd", "Al", "Al", "Pd", "Al", "Al", "As", "As", "As", "As", "As", "Ga", "Ga", "Ga", "Ga", "Ga", "As", "As", "As", "As", "As", "Al", "Al", "Al", "Al", "Al", "As", "As", "As", "As", "As", "Ga", "Ga", "Ga", "Ga", "Ga", "As", "As", "As", "As", "As", "Al", "Al", "Al", "Al", "Al", "As", "As", "As", "As", "As", "Ga", "Ga", "Ga", "Ga", "Ga", "As", "As", "As", "As", "As", "Al", "Al", "Al", "Al", "Al", "As", "As", "As", "As", "As", "Ga", "Ga", "Ga", "Ga", "Ga", "As", "As", "As", "As", "As", "Pd", "Ge", "Pd", "Pd", "Pd", "Pd", "Ge", "Ge", "Ge", "Ge", "Pd", "Pd", "Pd", "Pd", "Ge", "Ge", "Ge", "Ge", "Pd", "Pd", "Pd", "Pd", "Ge", "Ge", "Ge", "Ge", "Pd", "Pd", "Pd", "Pd", "Ge", "Ge", "Ge", "Ge", "Pd", "Pd", "Pd", "Pd", "Ge", "Ge", "Ge", "Ge", "Pd", "Pd", "Pd", "Pd", "Ge", "Ge", "Ge", "Ge"], "cartesian_positions_angstrom": [[-0.712, 5.56, -13.889], [-2.556, 1.5, -13.752], [-4.621, 7.53, -13.794], [-6.598, 3.522, -13.701], [-3.251, 5.519, -13.217], [2.948, 7.639, -13.088], [-1.411, 3.457, -12.74], [-3.514, 9.456, -12.626], [1.828, 5.63, -12.508], [-4.048, 3.274, -12.254], [-2.006, 7.472, -12.219], [0.075, 1.497, -12.146], [0.064, 8.799, -11.543], [1.243, 3.588, -11.424], [-6.087, 4.046, -11.129], [-0.723, 5.121, -10.975], [-3.74, 5.582, -10.784], [-4.499, 8.278, -10.664], [-1.983, 9.663, -10.299], [-2.511, 3.532, -10.189], [1.952, 6.511, -10.134], [-1.951, 1.094, -10.124], [-2.02, 7.078, -9.722], [-5.952, 6.072, -9.612], [-3.987, 10.088, -8.721], [-0.031, 10.034, -8.673], [0.024, 6.053, -8.597], [-0.1, 1.973, -8.564], [-3.886, 6.073, -8.266], [0.036, 0.0, -7.142], [-0.056, 4.009, -7.149], [0.05, 8.094, -7.112], [-4.056, 8.244, -7.067], [-4.008, 3.927, -7.043], [-6.03, 3.999, -5.663], [1.955, 4.027, -5.686], [2.044, 8.015, -5.687], [-1.998, 4.003, -5.651], [-1.996, 8.058, -5.69], [-2.007, 10.037, -4.256], [-6.022, 6.022, -4.256], [2.007, 6.022, -4.256], [-2.007, 2.007, -4.256], [-2.007, 6.022, -4.256], [0.0, 10.037, -2.844], [-4.015, 6.022, -2.844], [-4.015, 10.037, -2.844], [0.0, 2.007, -2.844], [0.0, 6.022, -2.844], [-4.015, 4.015, -1.422], [-4.015, 8.029, -1.422], [0.0, 0.0, -1.422], [0.0, 4.015, -1.422], [0.0, 8.029, -1.422], [-6.022, 4.015, 0.0], [2.007, 4.015, 0.0], [2.007, 8.029, 0.0], [-2.007, 4.015, 0.0], [-2.007, 8.029, 0.0], [-2.007, 10.037, 1.411], [-6.022, 6.022, 1.411], [2.007, 6.022, 1.411], [-2.007, 2.007, 1.411], [-2.007, 6.022, 1.411], [0.0, 10.037, 2.822], [-4.015, 6.022, 2.822], [-4.015, 10.037, 2.822], [0.0, 2.007, 2.822], [0.0, 6.022, 2.822], [-4.015, 4.015, 4.245], [-4.015, 8.029, 4.245], [0.0, 0.0, 4.245], [0.0, 4.015, 4.245], [0.0, 8.029, 4.245], [-6.034, 3.981, 5.664], [2.018, 4.033, 5.658], [1.991, 8.003, 5.685], [-2.008, 4.011, 5.628], [-1.992, 8.05, 5.692], [-6.028, 6.016, 7.016], [-2.113, 2.019, 7.046], [-1.908, 6.0, 7.049], [2.031, 5.998, 7.143], [-2.02, 10.048, 7.165], [-0.07, 2.073, 8.33], [-3.958, 5.938, 8.325], [0.038, 5.937, 8.579], [-4.034, 2.063, 8.604], [-4.02, 10.041, 8.634], [-0.045, 0.193, 9.852], [-3.958, 7.842, 9.834], [0.025, 8.003, 9.933], [-0.118, 3.878, 10.013], [-3.946, 4.146, 10.026], [-5.975, 7.251, 11.121], [-6.084, 4.73, 11.198], [-1.965, 7.598, 11.268], [1.978, 8.402, 11.362], [-2.022, 3.977, 11.639], [-3.07, 9.514, 12.176], [2.901, 6.681, 12.8], [-1.251, 5.981, 12.978], [-2.844, 2.025, 13.101], [-5.365, 8.185, 13.272], [-6.962, 4.019, 13.418], [-1.298, 10.186, 13.608], [0.2, 4.219, 13.892], [0.114, 7.978, 14.088], [-5.916, 6.043, 14.246], [-2.388, 8.069, 14.705], [-0.373, 2.021, 14.855], [1.492, 6.095, 14.89], [-4.412, 4.091, 14.831], [-2.346, 5.584, 15.21], [3.578, 7.616, 15.32], [-4.504, 8.909, 15.721], [-2.502, 2.861, 15.646], [-2.444, 10.474, 16.228], [-0.427, 4.406, 16.435], [-4.41, 6.498, 16.32], [1.534, 8.499, 16.344], [-1.03, 8.476, 16.764], [1.06, 2.439, 16.882], [-5.285, 4.35, 17.284], [0.683, 6.379, 17.367], [-1.899, 6.366, 17.81], [0.137, 0.342, 17.845], [-3.896, 2.37, 17.864], [2.165, 4.388, 17.911], [-1.858, 3.933, 18.446], [-3.83, 9.938, 18.35], [-3.953, 7.177, 18.896], [-1.939, 1.19, 18.858], [-1.889, 8.728, 19.324], [0.148, 2.78, 19.332], [-3.893, 4.748, 19.488], [2.145, 6.778, 19.442], [-0.475, 6.731, 19.952], [-6.504, 4.786, 19.996], [-4.806, 2.618, 20.354], [1.316, 4.663, 20.444], [-1.247, 4.627, 21.03], [-3.347, 10.654, 20.905], [0.672, 8.661, 20.954], [-5.319, 6.676, 21.053], [-1.29, 2.16, 21.416], [-3.236, 8.211, 21.483], [-3.312, 5.532, 22.022], [2.672, 7.54, 22.052]]}}], "notes_on_the_results": {"notes": ["in 1 of its 4 cells the two crystals have mixed, so the interface isn't abrupt: the barrier there is that of the mixed layer found, and not of the contact's own crystal and face, and the interface energy includes the heat of that reaction, as far as this thin cell and short search let it go", "the search could add or remove atoms at the chemical potentials given, as if from a reservoir, and the interface energy includes what that gained; had the two crystals been their only source, with pure elements left over or the alloy's proportions shifted, the same cells would give 1.49 J/m², or less if those elements reacted in turn", "along (001) this ordered alloy is a stack of pure planes, and the search tried only three of each face's four endings, so which parent compound's layer meets the contact, and a surplus of up to a plane, may come from that limit or from only a slight preference"]}, "run_times": ["structure search with the learned potential PET-MAD, 4 runs (137 to 201 atoms): 619 to 1,706 s each on 16 vCPUs (AMD EPYC, Intel Xeon).", "r²SCAN relaxation in our DFT code, 3 runs (137 to 183 atoms): 169 to 807 s each on 16 vCPUs (AMD EPYC).", "r²SCAN single point in our DFT code (137 atoms): 1,012 s on 16 vCPUs (AMD EPYC).", "r²SCAN single point in our DFT code, 3 runs (149 to 201 atoms): 154 to 383 s each on 60 vCPUs (AMD EPYC, Intel Xeon).", "r²SCAN relaxation in our DFT code (201 atoms): 241 s on 60 vCPUs (Intel Xeon)."]}